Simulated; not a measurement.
{"formula": "ZnH2SBr2", "space_group": "Cmc2_1", "property": "relaxed structure and formation energy", "method": {"name": "r²SCAN+rVV10", "program": "dft", "known_error": "On molecular and organic crystals with hydrogen in our tests, none with a Hubbard U, it put 14 formation energies 0.1 eV per atom below their measured enthalpies, and made volumes 5% too small, on average. Its competing phases and elements may have used any of our builds. Put on one zero, their energies agreed within 0.13 meV per atom in nine of ten, but about one magnetic run in fifty ended in another state."}, "notes": ["The hull is built from a list of measured and predicted phases of these elements, in the same method. Most of those were relaxed by a learned potential and then loosely by DFT, which in a few left the potential's cell as it was.", "The formation energy leaves out zero-point energy, which matters with so much hydrogen.", "Our list of phases has no other structure of this formula, so none was compared.", "The gap in r²SCAN+rVV10 is typically 20 to 30% too narrow, by our tests."], "caution": "Some of these results are doubtful; see the notes after them.", "structure": {"cell": {"a": 13.178, "b": 5.239, "c": 7.783}, "sites": [["Zn", "4a", 0, 0.303, 0], ["H", "8b", 0.0746, 0.1751, 0.3584], ["S", "4a", 0, 0.0265, 0.2824], ["Br", "8b", 0.1518, 0.5204, 1.0231]], "relaxed_in": "r²SCAN+rVV10", "before_relaxation": {"source": "a calculated one from the Alexandria database", "space_group": "Cmc2_1", "cell": {"a": 14.7, "b": 5.678, "c": 8.056}, "sites": [["Zn", "4a", 0, 0.2453, 0], ["H", "8b", 0.0677, 0.2573, 0.36], ["S", "4a", 0, 0.1042, 0.3035], ["Br", "8b", 0.1419, 0.422, 0.9616]]}}, "values": {"formation_energy_eV_per_atom": -0.513, "energy_above_hull_meV_per_atom": 80, "cohesive_energy_eV_per_atom": 2.58, "band_gap_eV": 3.29, "gap_is_direct": true, "least_direct_gap_eV": 3.29, "density_g_per_cm3": 3.2, "volume_Å3_per_atom": 22.39, "magnetic_order": "none", "dimensions_of_bonding": 1, "is_polar": true, "nearest_neighbours_Å": {"H–S": 1.39, "H–Br": 2.29, "Zn–Br": 2.31}, "neighbours": {"Zn": "2 Br at 2.31 Å and 2 S at 2.42 and 2.63 Å [ZnBr₂S₂ tetrahedron, uneven bonds, angles 101 to 120°]", "H": "1 S at 1.39 Å, facing 1 Br at 2.29 Å (S–H···Br 161°)", "S": "2 H at 1.39 Å (90° apart) and 2 Zn at 2.42 and 2.63 Å (Zn–S–Zn 168°)", "Br": "1 H at 2.29 Å (bonded to another atom) and 1 Zn at 2.31 Å"}, "lowest_mixture_of_other_formulas": [{"formula": "ZnBr2", "space_group": "I4_1/acd", "share_of_atoms": 0.5, "formation_energy_eV_per_atom": -1.011, "structure_is_from": "the Materials Project"}, {"formula": "H2S", "space_group": "Pbcm", "share_of_atoms": 0.5, "formation_energy_eV_per_atom": -0.175, "structure_is_from": "the Materials Project"}], "energy_above_that_mixture_meV_per_atom": 80}, "notes_on_the_results": {"notes": ["DFT reaches this structure both by itself and after a learned potential has taken the relaxation's first steps. No distortion of lower symmetry was looked for, except any that an order of spins or orbitals brings, so the crystal may be unstable against one.", "The crystal's relaxation moved far from the starting structure.", "Through its 2 S and 2 Br, Zn shares corners with 2 Zn (Zn–S–Zn 168°).", "The strongest bonds, judged by their lengths, form chains, and the shortest contact between those is H–Br at 2.29 Å. Between atoms other than H it is S–Br at 3.63 Å.", "The formation energy is relative to hcp Zn, H₂ molecules, orthorhombic S₈ and solid Br₂.", "No moments survive from a start with parallel spins.", "The band gap is direct, at Γ. The valence bands are as high at a point near k = (0, 0.17, 0), to within 0.01 eV. Here k is in the reciprocal axes of the conventional cell."]}, "run_times": {"relaxation_and_ground_state": ["The learned potential PET-MAD, first guess at the structure, which DFT may not use (12 atoms): 19 s on 4 vCPUs (Intel Xeon).", "r²SCAN+rVV10 single point, 2 runs (12 atoms, spin-polarised): 37 s (45 k-points) and 40 s (36 k-points) on 4 vCPUs (Intel Xeon).", "r²SCAN+rVV10 relaxation, 2 runs (12 atoms): 12 s (160 k-points, 2 steps) and 24 s (45 k-points, 11 steps) on 16 vCPUs (Intel Xeon).", "r²SCAN+rVV10 relaxation, 2 runs (12 atoms, 24 k-points): 14 s (5 steps) and 26 s (10 steps) on 4 vCPUs (Intel Xeon).", "r²SCAN+rVV10 single point with band energies (12 atoms, 45 k-points, bands at 46 k-points): 9 s on 16 vCPUs (Intel Xeon).", "r²SCAN+rVV10 single point with band energies (12 atoms, 45 k-points, bands at 17 k-points): 10 s on 4 vCPUs (Intel Xeon).", "Together these used 22 vCPU-minutes."]}}